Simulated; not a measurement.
{"formula": "BaSr2Ca", "space_group": "Fm-3m", "property": "surface energy and work function", "of": {"face": "(1 1 1)", "termination": "half a plane of Ba, with Sr at 1.37 Å beneath it as cut"}, "method": {"name": "r²SCAN on a slab", "program": "dft", "known_error": "In our r²SCAN tests, work functions were 0.2 eV too low on average and up to 0.7 (37 faces of 16 crystals), and five elements' mean surface energies within 21% of measurement; compounds' are untested."}, "notes": ["The surface stress is rough: in our test on one face of a metal, it went from 0.8 to 1.9 N/m with the mesh and the thickness.", "The cut leaves half of one plane on each side, and a face that ends in a whole plane can have very different values.", "The cut breaks 10.2 Ba–Sr (4.12 Å), 7.7 Ba–Ca (4.76 Å), 7.7 Sr–Sr (4.76 Å) and 5.1 Sr–Ca (4.12 Å) bonds per nm², for the two new faces together.", "The slab is bare and stoichiometric. A learned potential (PET-OMat) chose its cut and starting positions, from which r²SCAN relaxed it. A reconstruction may have been missed, and no other thickness was tried."], "structure": {"cell": {"a": 9.514}, "sites": [["Ba", "4a", 0, 0, 0], ["Sr", "8c", 0.25, 0.25, 0.25], ["Ca", "4b", 0.5, 0.5, 0.5]], "relaxed_in": "r²SCAN", "starting_structure": "a calculated one from the Alexandria database", "slab": {"atoms": 24, "thickness_A": 16.5, "surface_cell": {"a": 6.73, "b": 11.65, "gamma": 90.0}}}, "values": {"surface_energy_J_per_m2": 0.46, "work_function_eV": 2.36, "tensile_surface_stress_averaged_over_directions_N_per_m": 0.3, "outer_atoms_move_out_from_slab_middle_A": {"Ba": -0.04}}, "ground_state": {"method": "r²SCAN", "program": "dft", "energy_above_hull_meV_per_atom": 28, "magnetic_order": "none"}, "notes_on_the_results": {"notes": ["Another cut of this face gives 0.46 J/m², as the mean of its two sides."]}, "run_times": {"this_property": ["The learned potential PET-OMat, first guess at the structure, which DFT may not use (4 atoms): 14 s on 4 vCPUs (AMD EPYC).", "The learned potential PET-OMat, screening and relaxations of candidate slabs, 3 runs (at most 112 atoms): from 22 s (1 face) to 69 s (9 faces) on 16 vCPUs (Intel Xeon), summing to 2.0 min.", "r²SCAN relaxation in a fixed cell, 5 runs (cell with vacuum): from 12 s (12 atoms, 36 k-points, 4 steps) to 3.0 min (24 atoms, 24 k-points, 4 steps) on 16 vCPUs, summing to 4.3 min.", "r²SCAN single point, 6 runs: from 18 s (12 atoms, 81 k-points, cell with vacuum) to 85 s (24 atoms, 45 k-points, cell with vacuum) on 16 vCPUs, summing to 4.6 min.", "r²SCAN single point, 4 runs: from 17 s (4 atoms, 972 k-points) to 30 s (4 atoms, 1,080 k-points) on 4 vCPUs (AMD EPYC), summing to 92 s.", "Together these used 3.0 vCPU-hours.", "These runs were for 5 cuts of its faces together."]}}